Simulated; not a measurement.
{"formula": "EuF2", "space_group": "Fm-3m", "property": "the optical frequencies, with the atoms that move in each", "method": {"name": "lattice dynamics at Γ, starting from the crystal as relaxed in B3LYP", "program": "our DFT code", "run_in": "B3LYP", "as_run": ["Our DFT code calculated the vibrations at Γ by perturbation theory in B3LYP, for the relaxed crystal, in its magnetic order and averaged over that order's domains. The force constants come from a coarser k-mesh than usual, on which soft polar vibrations come out too soft."], "in_general": "The harmonic frequencies at the zone centre of the primitive cell are calculated in the ground state's own method and magnetic order, for a metal or an insulator. They leave out the longitudinal shift, anharmonicity and the rest of the zone, so they can't show that a crystal is stable. Against 15 or more crystals' measurements, r²SCAN's and HSE06's highest frequency was typically 2 or 3% off, more if soft. Our DFT code gives the force constants, or VASP the forces on displaced atoms, from which our own scripts take them. The scripts impose the crystal's symmetry and the acoustic sum rule, and find the modes."}, "notes": ["Our DFT code calculated the vibrations at Γ by perturbation theory in B3LYP, for the relaxed crystal, in its magnetic order and averaged over that order's domains. The force constants come from a coarser k-mesh than usual, on which soft polar vibrations come out too soft."], "structure": {"cell": {"a": 5.899}, "sites": [["Eu", "4a", 0, 0, 0], ["F", "8c", 0.25, 0.25, 0.25]], "relaxed_in": "B3LYP", "starting_structure": "a measured one from the Crystallography Open Database"}, "values": {"lowest_optical_vibration_at_Γ_in_cm⁻¹": 175, "highest_vibration_at_Γ_without_the_longitudinal_shift_in_cm⁻¹": 274}, "notes_on_the_results": {"notes": ["Optical vibrations at Γ in cm⁻¹, each with the element that has the largest share of its kinetic energy: 175 (×3, 80% F), 274 (×3, 100% F). In a polar crystal these are the transverse frequencies.", "Each element's frequency in cm⁻¹, if one of its atoms moved in every primitive cell, all in step, with the other atoms held, as a root mean square over sites and directions: Eu 78 and F 223. The root mean square of all the frequencies at Γ, with the three acoustic ones as zero, is 188 cm⁻¹."]}, "run_times": {"this_calculation": ["Our DFT code, B3LYP DFPT Γ-point phonons with their ground state (6 atoms, 108 k-points, spin-polarised): 3.5 min on 32 vCPUs (AMD EPYC)."]}}